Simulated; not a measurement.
{"formula": "HfZrCu2Ga2", "space_group": "P-6m2", "property": "optical response and colour of a metal", "method": {"name": "r²SCAN", "program": "dft", "known_error": "In our tests on 21 metals, its reflectance near 633 nm missed the measured one by 4 percentage points in the median, but by 19 to 28 in copper, TiN and AuAl₂, and in an earlier test by 38 in VN."}, "notes": ["The spectrum is that of independent particles, without local fields or spin–orbit coupling. The free electrons' damping isn't calculated, but taken as 0.1 eV. The transitions between bands are smeared by 0.1 eV, and their lifetimes, which would smooth peaks and dips, are left out.", "A reflectance is a flat surface's at normal incidence, and the colour is that of its mirror reflection in daylight. They and ε are means over polarisations. The film is free-standing and has that mean ε, and the sunlight is AM1.5G. The sphere is far smaller than the wavelength, and a value for a range is a mean over photon energy.", "r²SCAN puts the filled d bands of Cu too high, so any transitions from them begin too low, in a true metal by some tenths of an eV.", "The lowest plasmon is taken as the first energy at which ε₁ rises through zero with an ε₂ under 2, or under 5 if that zero is sharp. The strongest peak of energy loss can lie far higher. Over 8 eV ε₁ often grazes zero, so the plasmon can be many eV wide, and another zero could have counted. Its energy hasn't been tested against measurement."], "values": {"unscreened_plasma_energy_of_free_electrons_eV": 2.71, "least_unscreened_plasma_energy_over_polarisations_eV": 1.92, "polarisation_of_plasmon_and_onset": "across c", "lowest_plasmon_eV": 14.41, "interband_onset_eV": null, "reflectance_percent": {"450 nm": 44, "550 nm": 49, "633 nm": 53, "650 nm": 54}, "permittivity_at_633_nm": {"ε1": 0.04, "ε2": 19}, "interband_ε2": {"0.5 eV": 17, "0.75 eV": 39, "1 eV": 24, "1.25 eV": 31, "1.5 eV": 34, "2 eV": 19, "3 eV": 11, "5 eV": 12}, "colour_CIELAB": {"L*": 75, "a*": 2, "b*": 5, "C*": 6}, "sunlight_absorbed_by_an_opaque_piece_percent": 47, "daylight_through_a_10_nm_film_percent": 28, "width_of_hyperbolic_range_eV": 0.01, "absorption_of_a_small_sphere_in_water_um2_per_um3": {"400 to 700 nm": 15, "700 to 1350 nm": 4.5}, "mean_interband_ε2_from_800_to_2500_nm": 32}, "structure": {"cell": {"a": 4.144, "c": 6.572}, "sites": [["Hf", "1a", 0, 0, 0], ["Zr", "1b", 0, 0, 0.5], ["Cu", "2h", "1/3", "2/3", 0.202], ["Ga", "2i", "2/3", "1/3", 0.2689]], "relaxed_in": "r²SCAN", "starting_structure": "a calculated one, made by putting other elements into a structure from the Materials Project or the Crystallography Open Database and relaxing it with the learned potential PET-OMat"}, "ground_state": {"method": "r²SCAN", "program": "dft", "energy_above_hull_meV_per_atom": 0, "magnetic_order": "none"}, "notes_on_the_results": {"notes": ["The free electrons' plasma energy is 2.71 eV (3.0 across c and 1.9 along c). The plasmon is given for light polarised across c, where the crystal conducts best. That polarisation's ε₁ first rises through zero at 0.40 eV, but with an ε₂ of 19 that is too damped to count as a plasmon. The lowest zero that is sharp, or has little loss, is the plasmon at 14.41 eV.", "Up to 8 eV, the mean ε₂ of the transitions between bands has local peaks of 41 at 0.7 eV, 39 at 1.4 eV and 14 at 4.7 eV. For light polarised across c, the ε₂ of the transitions between bands is already over 1 at 0.3 eV, the lowest energy that is looked at, so no onset is given. A clear window, in which it stays under 1 just above the plasmon, is looked for only where the plasmon lies under 5 eV.", "At 633 nm, by axis, ε is 3.9 + 18i across c and −7.7 + 23i along c. Depending on the polarisation, it reflects 48% across c and 63% along c, a contrast of 15 points.", "The absorption of a small sphere of it in water has no strong, clear peak between 0.5 and 5 eV, but rises to 42 μm² per μm³ by 5 eV. The sphere's plasmon needs ε₁ near −3.5 and a small ε₂.", "From 1.48 eV to 3.12 eV, ε₁ is negative for one polarisation and positive for another, and that is the widest of several such stretches. But to count as hyperbolic it has to be larger in size than ε₂ in both, and no such range is 0.05 eV wide. Within that stretch it comes nearest at 1.63 eV, where ε is 6.4 + 22i across c and −12 + 44i along c."]}, "run_times": {"this_property": ["r²SCAN single point with independent-particle optics (6 atoms, 847 k-points, 40 empty bands): 9.3 min on 4 vCPUs (AMD EPYC)."]}}